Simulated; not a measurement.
{"formula": "Re4Si7", "space_group": "C2/m", "property": "relaxed structure and ground state", "method": {"name": "B3LYP", "program": "dft", "in_general": "The crystal is relaxed with density functional theory in a plane-wave PAW code, using B3LYP, a hybrid functional that was fitted to molecules, with a fifth of exact exchange, with spin. DFT starts from a learned potential's guess (PET-MAD or PET-OMat) where that lies near the starting structure, and from the starting structure too where the guess goes far. A few collinear magnetic orders are tried wherever a moment survives, and the relaxation keeps the starting symmetry unless such an order lowers it. All this is at 0 K, for perfectly ordered crystals, without zero-point energy, spin–orbit coupling, a Hubbard U or long-range dispersion forces. Here r²SCAN relaxes each crystal first and searches its magnetic orders. B3LYP then relaxes it again on a coarser k-mesh, and its energy is corrected to the usual mesh by the change that r²SCAN shows between the two. In HSE06, where we tested it, that leaves an error of about 2 meV per atom in an insulator, and up to 20 in a metal. Where both functionals give a crystal no moments and a gap of over 0.15 eV, and r²SCAN shows that the coarser mesh displaces its structure, that is corrected in the same way.", "caveats": ["The semiconductor called ReSi₂ lacks an eighth of that Si. This is Re₄Si₇, with those vacancies ordered."]}, "structure": {"cell": {"a": 23.445, "b": 3.181, "c": 8.341, "beta": 93.5}, "sites": [["Re", "4i", 0.0579, 0, 0.4311], ["Re", "4i", 0.188, 0, 0.3134], ["Re", "4i", 0.3127, 0, 0.1763], ["Re", "4i", 0.438, 0, 0.0479], ["Si", "4i", 0.0194, 0, 0.1448], ["Si", "4i", 0.1288, 0, 0.6539], ["Si", "4i", 0.1422, 0, 0.014], ["Si", "4i", 0.2696, 0, 0.8817], ["Si", "4i", 0.289, 0, 0.4605], ["Si", "4i", 0.3949, 0, 0.7512], ["Si", "4i", 0.4734, 0, 0.3518]], "relaxed_in": "B3LYP", "starting_structure": "a calculated one from the Materials Project", "before_relaxation": {"space_group": "Cm", "cell": {"a": 23.299, "b": 3.159, "c": 8.344, "beta": 92.85}, "sites": [["Re", "2a", 0, 0, 0], ["Re", "2a", 0.1162, 0, 0.8603], ["Re", "2a", 0.2461, 0, 0.7404], ["Re", "2a", 0.3714, 0, 0.6063], ["Re", "2a", 0.4967, 0, 0.479], ["Re", "2a", 0.6219, 0, 0.3702], ["Re", "2a", 0.746, 0, 0.2569], ["Re", "2a", 0.8705, 0, 0.114], ["Si", "2a", 0.0378, 0, 0.2848], ["Si", "2a", 0.0777, 0, 0.5751], ["Si", "2a", 0.1742, 0, 0.1253], ["Si", "2a", 0.2032, 0, 0.4507], ["Si", "2a", 0.3285, 0, 0.3119], ["Si", "2a", 0.3433, 0, 0.8905], ["Si", "2a", 0.4525, 0, 0.1844], ["Si", "2a", 0.5306, 0, 0.7798], ["Si", "2a", 0.5824, 0, 0.0745], ["Si", "2a", 0.6639, 0, 0.6784], ["Si", "2a", 0.7619, 0, 0.9712], ["Si", "2a", 0.7896, 0, 0.5455], ["Si", "2a", 0.9153, 0, 0.4139], ["Si", "2a", 0.9261, 0, 0.7871]]}}, "values": {"volume_Å3_per_atom": 14.11, "density_g_per_cm3": 10.07, "formation_energy_eV_per_atom": -0.279, "band_gap_eV": 0.78, "least_direct_gap_eV": 0.99, "magnetic_order": "none"}, "notes_on_the_results": {"notes": ["Relaxed Re₄Si₇: space group C2/m, 22 atoms in the primitive cell, 14.11 Å³ per atom, 10.07 g/cm³", "The crystal began in space group Cm with 22 atoms in the primitive cell, and ended within 0.03 Å of this higher symmetry.", "Neighbours: Re1, Re2 and Re4 have 8 Si at 2.42 to 2.66 Å and 4 Re at 3.01 to 3.26 Å [more Si from 3.24 Å]. Re3 has 8 Si at 2.47 to 2.60 Å and 4 Re (2 at 3.18, 1 at 3.19 and 1 at 3.20 Å). Si1 has 5 Re (1 at 2.50, 2 at 2.51 and 2 at 2.58 Å) and 5 Si (1 at 2.53, 2 at 2.63 and 2 at 2.67 Å). Si2 has 3 Re (1 at 2.42 and 2 at 2.49 Å) and 4 Si (2 at 2.72 and 2 at 2.87 Å). Si3, Si4 and Si6 have 5 Re at 2.49 to 2.66 Å and 4 Si at 2.67 to 2.74 Å. Si5 has 4 Re (1 at 2.47, 2 at 2.50 and 1 at 2.60 Å) and 4 Si (2 at 2.54 and 2 at 2.72 Å). Si7 has 5 Re (2 at 2.55, 2 at 2.59 and 1 at 2.62 Å) and 5 Si (2 at 2.63, 1 at 2.70 and 2 at 2.87 Å).", "Formation energy: −0.279 eV per atom, from hcp Re (space group P6_3/mmc) and Si (space group Fd-3m).", "Magnetism: no moments. No lower state with moments came from a search in r²SCAN, or from a start with high spins in B3LYP.", "r²SCAN had relaxed the crystal to 13.68 Å³ per atom.", "Band gap (B3LYP): 0.78 eV, indirect, from the zone-boundary point k = (1, 0, 0) to a point near k = (1, 0.14, 0). At their nearest, the two edges' k-points lie 0.28 Å⁻¹ apart. The least direct gap is 0.99 eV, at the zone-boundary point k = (1, 0, 0). Here k is in the reciprocal axes of the conventional cell. On this structure r²SCAN has no gap."]}, "run_times": {"this_calculation": ["The learned potential PET-MAD, first guess at the structure, which DFT may not use (22 atoms): 14 s on 4 vCPUs (AMD EPYC).", "r²SCAN single point, 6 runs (22 atoms): from 15 s (40 k-points, spin-polarised) to 42 s (400 k-points) on 16 vCPUs (Intel Xeon), summing to 2.8 min.", "r²SCAN single point (22 atoms, 45 k-points): 30 s on 4 vCPUs (Intel Xeon).", "r²SCAN relaxation (22 atoms, 144 k-points, 6 steps): 36 s on 16 vCPUs (Intel Xeon).", "B3LYP single point, 2 runs (22 atoms, 45 k-points): 50 s and 6.2 min (spin-polarised) on 16 vCPUs (Intel Xeon).", "B3LYP single point (22 atoms, 80 k-points): 30 s on 32 vCPUs (AMD EPYC).", "B3LYP single point (22 atoms, 45 k-points, spin-polarised): 7.5 min on 16 vCPUs (Intel Xeon).", "B3LYP relaxation (22 atoms, 45 k-points, 8 steps): 2.0 min on 16 vCPUs (AMD EPYC).", "r²SCAN single point with band energies, 3 runs (22 atoms, 144 k-points): from 10 s (bands at 10 k-points) to 46 s (bands at 44 k-points) on 16 vCPUs (AMD EPYC), summing to 90 s.", "B3LYP single point with band energies, 2 runs (22 atoms, 80 k-points): 51 s (bands at 4 k-points) and 53 s (bands at 5 k-points) on 32 vCPUs (AMD EPYC).", "Together these used 7.0 vCPU-hours."]}}